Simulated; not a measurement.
{"material": "Fe(110) on NaCl(001) (rock salt structure)", "family": "metal films on oxides and halides", "design": {"metal": "Fe(110)", "substrate": "NaCl(001)"}, "interface": "Fe(110) on NaCl(001) (rock salt structure)", "metal_structure": "bcc", "model": "A clean film on a clean face, at 0 K. It is strained to a common cell with at least six of its atoms to a layer, and never to a smaller one or a multiple of that, even where the two lattices match, so it usually meets the face at many different sites. The work of adhesion is the work to part them, or twice the metal's surface energy if that is less. The contact angle follows from it by the Young–Dupré equation.", "method": "r²SCAN+rVV10 with PAW at 450 eV, in the DFT code. The learned potential PET-MAD searched for the face's reconstruction and the film's placing, and DFT relaxed the lowest that it found, with the ceramic's lower half held and the film's outer layers rigid. There is no dipole correction. Each material's crystal and surface energy, and an insulator's band edges, were calculated once beforehand, and aren't among this design's timed runs.", "check_against_measurements": {"summary": "The work of adhesion was compared with published wetting, mostly read at second hand (Harding 1970, Ogino 1973, Li 1992, Gladkikh 2015, and others). Nearly all is of liquid drops, whose works were divided by 0.78, the median ratio of the liquids' measured tensions to the calculated surface energies. On 46 pairs, changes were 0.73 J/m² off, against 0.84 for predicting none, but changes of substrate alone were no better than predicting none, and Fe, Co and Ni on silica came out about 1 J/m² too low. So the least change is supported only for a change of metal. A single contact angle, fitted to all pairs, does better, at 0.60. Pairs that reacted in the laboratory were left out, though some are allowed here, such as Ti on MgO. The angle was not scored, and the height and the barrier are unchecked. Three pairs that were found later, on Y₂O₃ and BaTiO₃, were missed by 0.4 to 0.6 J/m², and leave those figures nearly as they are. Only 16 of the listed crystals were compared, so the rest are unchecked, as are films of Sb, Bi and compounds.", "properties": {"work of adhesion": {"bar": "missed, with an error in a change of 0.73 J/m² where at most 0.45 was allowed, and 73% of signs right where 80% were needed", "least_change_taken_as_resolved": "0.8 J/m²"}}, "failed": {"a work of adhesion's change between two substrates": "an error in a change of 0.68 J/m², against a bar of 0.45 and 0.60 for predicting no change"}}, "warnings": ["PET-MAD has no spin and distorts iron films, so this placing is little better than random. A defect left in the film can lower the work by about 0.25 J/m².", "The pair was screened for reactions by a potential with no spin, which can miss this metal's."], "work_of_adhesion_J_per_m2": 0.47, "work_to_part_J_per_m2": 0.47, "work_to_part_before_sides_relax_J_per_m2": 0.53, "work_to_part_by_PET_MAD_J_per_m2": 0.4, "given_back_as_sides_relax_J_per_m2": {"film": 0.06, "ceramic": 0.0}, "contact_angle_degrees": 146, "metal_surface_energy_J_per_m2": 2.84, "ceramic_surface_energy_mean_of_both_faces_J_per_m2": 0.27, "first_layer_above_highest_ceramic_atom_angstrom": 2.79, "first_layer_to_nearest_ceramic_atom": {"Fe–Na": {"least_angstrom": 3.08, "mean_angstrom": 3.31, "film_atoms": 8, "film_atoms_near_the_least": 6, "near_means_within_angstrom": 0.35}, "Fe–Cl": {"least_angstrom": 2.77, "mean_angstrom": 3.24, "film_atoms": 8, "film_atoms_near_the_least": 3, "near_means_within_angstrom": 0.35}}, "in_the_top_angstrom_of_a_cell_of_the_bare_face": "1 Cl and 1 Na", "area_angstrom2": 46.5, "film_principal_strains": [0.0342, -0.0249], "angle_as_laid_between_film_shortest_in_plane_bond_and_face_shortest_repeat_degrees": 11.3, "k_mesh": [5, 3, 1], "electron_barrier_with_HSE06_edges_eV": 2.4, "ceramic_HSE06_gap_on_its_mesh_eV": 6.65, "barrier_range_over_the_middle_atoms_eV": 0.06, "barrier_definition": "The bulk's HSE06 conduction edge, lined up on the electrostatic potential at the slab's middle atoms, less the slab's r²SCAN+rVV10 Fermi level. The range is the span of those atoms' line-ups. That span is between single sites of a thin, relaxed slab, and isn't the mean's error. In 173 test designs the innermost atoms alone moved the mean by at most about 0.25 eV.", "bulk_HSE06_and_r2SCAN_edges_seconds_on_16_CPUs": 3, "structure_relaxed_by_PET_MAD": {"cell_angstrom": [[3.937, 3.937, 0.0], [-7.873, 3.937, 0.0], [0.0, 0.0, 24.927]], "elements": ["Na", "Na", "Na", "Cl", "Cl", "Cl", "Na", "Na", "Na", "Cl", "Cl", "Cl", "Na", "Na", "Na", "Cl", "Cl", "Cl", "Fe", "Fe", "Fe", "Fe", "Fe", "Fe", "Fe", "Fe", "Fe", "Fe", "Fe", "Fe", "Fe", "Fe", "Fe", "Fe", "Fe", "Fe", "Fe", "Fe", "Fe", "Fe", "Fe", "Fe", "Fe", "Fe", "Fe", "Fe", "Fe", "Fe", "Fe", "Fe"], "positions_angstrom": [[-1.966, 5.905, 5.595], [-5.903, 5.905, 5.595], [-1.966, 1.969, 5.595], [-3.935, 3.937, 5.5], [-7.872, 3.937, 5.5], [0.001, 3.937, 5.5], [-3.937, 3.937, 8.342], [0.0, 0.0, 8.342], [-0.0, 3.937, 8.342], [-1.968, 5.905, 8.342], [1.968, 1.968, 8.342], [-1.968, 1.968, 8.342], [-1.857, 5.991, 11.125], [-5.925, 5.883, 11.14], [-2.016, 1.925, 11.153], [-3.781, 4.066, 11.233], [-7.843, 3.823, 11.254], [-0.118, 3.93, 11.197], [-5.726, 4.886, 13.923], [-3.351, 4.404, 13.636], [-3.654, 7.152, 13.663], [-0.135, 1.68, 13.797], [-0.654, 4.071, 13.623], [-5.086, 2.559, 13.917], [1.672, 3.404, 13.928], [-2.687, 1.968, 13.985], [-6.328, 3.504, 15.604], [-3.722, 3.239, 15.612], [-4.193, 5.682, 15.503], [-0.784, 0.253, 15.547], [-1.211, 2.724, 15.55], [-1.897, 4.973, 15.484], [1.095, 2.051, 15.634], [0.519, 4.512, 15.602], [-5.755, 5.086, 17.408], [-3.295, 4.594, 17.408], [-3.787, 7.054, 17.408], [-0.342, 1.642, 17.408], [-0.834, 4.102, 17.408], [-5.263, 2.626, 17.408], [1.626, 3.61, 17.408], [-2.803, 2.134, 17.408], [-6.739, 4.102, 19.427], [-4.279, 3.61, 19.427], [-4.771, 6.07, 19.427], [-1.327, 0.657, 19.427], [-1.819, 3.118, 19.427], [-2.311, 5.578, 19.427], [0.642, 2.626, 19.427], [0.15, 5.086, 19.427]]}, "structure_relaxed_by_DFT": {"cell_angstrom": [[3.937, 3.937, 0.0], [-7.873, 3.937, 0.0], [0.0, 0.0, 24.927]], "elements": ["Na", "Na", "Na", "Cl", "Cl", "Cl", "Na", "Na", "Na", "Cl", "Cl", "Cl", "Na", "Na", "Na", "Cl", "Cl", "Cl", "Fe", "Fe", "Fe", "Fe", "Fe", "Fe", "Fe", "Fe", "Fe", "Fe", "Fe", "Fe", "Fe", "Fe", "Fe", "Fe", "Fe", "Fe", "Fe", "Fe", "Fe", "Fe", "Fe", "Fe", "Fe", "Fe", "Fe", "Fe", "Fe", "Fe", "Fe", "Fe"], "positions_angstrom": [[-1.966, 5.905, 5.595], [-5.903, 5.905, 5.595], [-1.966, 1.969, 5.595], [-3.935, 3.937, 5.5], [-7.872, 3.937, 5.5], [0.001, 3.937, 5.5], [-3.937, 3.937, 8.342], [0.0, 0.0, 8.342], [0.0, 3.937, 8.342], [-1.968, 5.905, 8.342], [1.968, 1.968, 8.342], [-1.968, 1.968, 8.342], [-1.955, 5.918, 11.092], [-5.91, 5.903, 11.134], [-1.96, 1.937, 11.132], [-3.903, 3.943, 11.218], [-7.856, 3.909, 11.143], [-0.035, 3.935, 11.155], [-5.621, 4.955, 14.109], [-3.167, 4.442, 13.886], [-3.651, 6.924, 13.915], [-0.211, 1.499, 14.007], [-0.674, 3.964, 13.845], [-5.14, 2.472, 14.097], [1.769, 3.461, 14.057], [-2.658, 1.977, 14.136], [-6.585, 3.917, 16.03], [-4.105, 3.452, 16.027], [-4.6, 5.921, 16.028], [-1.17, 0.502, 16.036], [-1.642, 2.967, 16.023], [-2.169, 5.393, 16.024], [0.799, 2.447, 16.034], [0.286, 4.903, 16.034], [-5.564, 4.884, 18.06], [-3.103, 4.392, 18.06], [-3.595, 6.853, 18.06], [-0.151, 1.44, 18.06], [-0.643, 3.9, 18.06], [-5.072, 2.424, 18.06], [1.818, 3.408, 18.06], [-2.611, 1.932, 18.06], [-6.548, 3.9, 20.078], [-4.087, 3.408, 20.078], [-4.579, 5.868, 20.078], [-1.135, 0.456, 20.078], [-1.627, 2.916, 20.078], [-2.119, 5.376, 20.078], [0.833, 2.424, 20.078], [0.341, 4.884, 20.078]]}, "run_times": ["search of a film's placings with PET-MAD (50 atoms): 82 s on 16 vCPUs (AMD EPYC).", "r²SCAN+rVV10 relaxation of a slab, 5 runs (18 to 50 atoms): 24 to 937 s each on 16 vCPUs (AMD EPYC, Intel Xeon).", "r²SCAN+rVV10 levels of a slab (50 atoms): 56 s on 16 vCPUs (AMD EPYC)."]}